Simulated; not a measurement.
{"formula": "LiCu2BP2O8(OH)2", "space_group": "C2/c", "property": "magnetic ordering temperature, exchange couplings and magnons", "method": {"name": "r²SCAN+U (U = 3 eV on Cu) fit to collinear orders' energies, with a classical Monte Carlo", "program": "The DFT code and UppASD 6.0.2", "known_error": "Our tests had too few crystals with such spins to give its error."}, "notes": ["These values belong to the calculated collinear order, which may well not be the real one, and another order would have others.", "The couplings are from the energies of collinear orders, with the relaxed crystal held. 24 runs were made, in cells of up to 72 atoms. The k-meshes have 15 to 30 points.", "Without a U, this fit gave KCuF₃ five times its measured temperature, so with spins on Cu its temperatures may be far too high.", "The Curie–Weiss temperature is much rougher than an ordering temperature, and can have the wrong sign where couplings compete.", "A coupling's neighbours are the number of such pairs that an atom of its first site has, on average.", "With the same couplings, quantum spins S would have mean-field and Curie–Weiss temperatures (S + 1)/S times as large as these classical ones.", "With a U the couplings and magnons may still be too strong. Classical spins order too low, which can hide that in the temperature.", "The remaining notes are on the crystal's structure and ground state.", "A real form can lie above another if it is made at high pressure or temperature. DFT can also misrank two forms, as r²SCAN puts rutile above anatase, and hcp Co above bcc.", "In our tests on ten oxides and oxychlorides of divalent Cu, the gap in r²SCAN with a U missed measured ones by 0.4 eV on average, and was from 1.0 too narrow to 0.4 too wide.", "r²SCAN+U can choose the wrong magnetic order, or give one to a crystal that really has none."], "caution": "Some of these results are doubtful; see the notes after them.", "structure": {"cell": {"a": 15.137, "b": 4.761, "c": 9.645, "beta": 91.12}, "sites": [["Li", "4c", 0.25, 0.25, 0], ["Cu", "8f", 0.15, 0.2058, 0.7292], ["H", "8f", 0.0715, 0.143, 0.0796], ["B", "4e", 0, 0.2233, 0.25], ["P", "8f", 0.1437, 0.3214, 0.4123], ["O", "8f", 0.0533, 0.4052, 0.3416], ["O", "8f", 0.0541, 0.0417, 0.1619], ["O", "8f", 0.1464, 0.4306, 0.5609], ["O", "8f", 0.156, 0.0022, 0.4061], ["O", "8f", 0.2147, 0.4858, 0.3322]], "relaxed_in": "r²SCAN+U (U = 3 eV on Cu)", "starting_structure": "a measured one from the Crystallography Open Database"}, "values": {"curie_temperature_K": 4.5, "mean_field_temperature_K": 6.3, "curie_weiss_temperature_K": 6.3, "model_keeps_the_order": true, "magnon_bandwidth_meV": 5.8, "spin_wave_stiffness_meV_Å2": 11, "exchange_stiffness_pJ_per_m": 0.05, "mean_spins_with_what_they_induce_μB": {"Cu": 1.0}, "chief_couplings": [{"pair": "Cu–Cu", "distance_Å": 3.87, "neighbours": 2, "J_meV": 0.27}, {"pair": "Cu–Cu", "distance_Å": 4.57, "neighbours": 1, "J_meV": 0.01}, {"pair": "Cu–Cu", "distance_Å": 4.76, "neighbours": 2, "J_meV": 0.16}, {"pair": "Cu–Cu", "distance_Å": 5.21, "neighbours": 2, "J_meV": -0.04}, {"pair": "Cu–Cu", "distance_Å": 5.42, "neighbours": 1, "J_meV": 0.11}, {"pair": "Cu–Cu", "distance_Å": 5.58, "neighbours": 2, "J_meV": 0.3}, {"pair": "Cu–Cu", "distance_Å": 6.0, "neighbours": 1, "J_meV": -0.06}, {"pair": "Cu–Cu", "distance_Å": 6.58, "neighbours": 1, "J_meV": -0.01}, {"pair": "Cu–Cu", "distance_Å": 6.6, "neighbours": 2, "J_meV": 0.09}, {"pair": "Cu–Cu", "distance_Å": 6.93, "neighbours": 1, "J_meV": 0.01}]}, "ground_state": {"method": "r²SCAN+U", "program": "dft", "energy_above_hull_meV_per_atom": 8, "magnetic_order": "ferromagnetic", "kind_of_order_is_decided_in_this_method": false}, "notes_on_the_results": {"notes": ["They are fitted to E = −Σ J e·e over pairs of unit vectors, so a positive J favours parallel spins. There are 14 couplings, out to 7.5 Å, which take in those of longer bonds. Of the couplings, 4 are too small to tell from none, and taken as none. The fit has no separate term for one bond within that reach, at 7.49 Å, so its coupling is either missing or taken in by others. The fit misses the energies by 0.01 meV per spin, where those energies span 1.4 meV per spin.", "All of one atom's couplings add up to: Cu +1.63 meV.", "In the model this order is stable against every small turn, so no spiral, canting or other order lies lower.", "The magnons are from linear spin-wave theory without anisotropy. Their stiffness is the geometric mean of three principal values that run from 7.4 to 13 meV Å².", "The remaining notes are on the crystal's structure and ground state.", "The crystal lies 8 meV per atom above another structure of this formula, a measured one (COD 7021321) in space group P2_12_12_1.", "The magnetic order is undecided, since the lowest states are too close to rank with confidence."]}, "run_times": {"this_property": ["r²SCAN+U single point, 24 runs (spin-polarised): from 10 s (36 atoms, 30 k-points) to 50 s (72 atoms, 3×3×3 k-mesh) on 16 vCPUs (AMD EPYC), summing to 9.8 min.", "UppASD, classical Heisenberg Monte Carlo temperature scan with the model's ground state and spin waves (4 spins and 30 couplings per cell, supercells of some thousands of spins): 14 s on 16 vCPUs (AMD EPYC).", "Together these used 2.7 vCPU-hours."]}}